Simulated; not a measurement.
{"formula": "C12H11Br2HgN9O", "space_group": "P-1", "property": "electric field gradients and quadrupole couplings", "method": {"name": "r²SCAN+rVV10", "program": "dft", "known_error": "These runs use's own PAW data, which differ from the ground state's."}, "notes": ["The gradients are for atoms at rest. Vzz is the tensor's principal value of largest size. A coupling is the size of eQVzz/h, for the isotope's tabulated quadrupole moment Q (Stone, IAEA, INDC(NDS)-0833, 2021). A site's number counts its element's sites in the structure's order.", "Spin–orbit coupling is left out, which can move the gradients at and beside Hg. In our tests it moved some heavy elements' by next to nothing, and Bi's in Bi₂Se₃ by over half.", "We haven't compared a gradient at Hg with measurement, so the known error doesn't cover it.", "Our tests had no ²H, and no ¹⁴N in a molecule. Where water or a CH₃, NH₃ or NH₄ group turns, a measured coupling is an average, and can be far smaller.", "The remaining notes are on the crystal's structure and ground state.", "In a crystal of molecules, the gap in r²SCAN+rVV10 was typically 35 to 45% narrower than by G₀W₀ in our tests."], "caution": "Some of these results are doubtful; see the notes after them.", "values": {"sites": {"Hg": {"Vzz_1e21_V_per_m2": -36.9, "asymmetry": 0.14, "Vzz_axis": "towards a neighbouring Br", "isotope": "201Hg", "quadrupole_coupling_size_MHz": 345, "highest_NQR_line_MHz": 173}, "C1": {"Vzz_1e21_V_per_m2": 2.5, "asymmetry": 0.67}, "C2": {"Vzz_1e21_V_per_m2": -3.34, "asymmetry": 0.08}, "C3": {"Vzz_1e21_V_per_m2": -3.25, "asymmetry": 0.07}, "C4": {"Vzz_1e21_V_per_m2": 2.18, "asymmetry": 0.42}, "C5": {"Vzz_1e21_V_per_m2": 2.14, "asymmetry": 0.35}, "C6": {"Vzz_1e21_V_per_m2": 2.87, "asymmetry": 0.78}, "C7": {"Vzz_1e21_V_per_m2": 2.65, "asymmetry": 0.52}, "C8": {"Vzz_1e21_V_per_m2": -3.52, "asymmetry": 0.1}, "C9": {"Vzz_1e21_V_per_m2": 2.8, "asymmetry": 0.69}, "C10": {"Vzz_1e21_V_per_m2": 2.06, "asymmetry": 0.34}, "C11": {"Vzz_1e21_V_per_m2": 2.67, "asymmetry": 0.5}, "C12": {"Vzz_1e21_V_per_m2": 2.86, "asymmetry": 0.65}, "O": {"Vzz_1e21_V_per_m2": -14.1, "asymmetry": 0.82, "isotope": "17O", "quadrupole_coupling_size_MHz": 8.75, "highest_NQR_line_MHz": 2.38}, "N1": {"Vzz_1e21_V_per_m2": -6.5, "asymmetry": 0.47, "isotope": "14N", "quadrupole_coupling_size_MHz": 3.21, "highest_NQR_line_MHz": 2.79}, "N2": {"Vzz_1e21_V_per_m2": 8.26, "asymmetry": 0.98, "isotope": "14N", "quadrupole_coupling_size_MHz": 4.08, "highest_NQR_line_MHz": 4.06}, "N3": {"Vzz_1e21_V_per_m2": -7.65, "asymmetry": 0.29, "isotope": "14N", "quadrupole_coupling_size_MHz": 3.78, "highest_NQR_line_MHz": 3.11}, "N4": {"Vzz_1e21_V_per_m2": -6.42, "asymmetry": 0.49, "isotope": "14N", "quadrupole_coupling_size_MHz": 3.17, "highest_NQR_line_MHz": 2.77}, "N5": {"Vzz_1e21_V_per_m2": -6.23, "asymmetry": 0.47, "isotope": "14N", "quadrupole_coupling_size_MHz": 3.08, "highest_NQR_line_MHz": 2.67}, "N6": {"Vzz_1e21_V_per_m2": -7.9, "asymmetry": 0.25, "isotope": "14N", "quadrupole_coupling_size_MHz": 3.9, "highest_NQR_line_MHz": 3.17}, "N7": {"Vzz_1e21_V_per_m2": -8.82, "asymmetry": 0.93, "isotope": "14N", "quadrupole_coupling_size_MHz": 4.36, "highest_NQR_line_MHz": 4.28}, "N8": {"Vzz_1e21_V_per_m2": -6.4, "asymmetry": 0.48, "isotope": "14N", "quadrupole_coupling_size_MHz": 3.16, "highest_NQR_line_MHz": 2.75}, "N9": {"Vzz_1e21_V_per_m2": 8.4, "asymmetry": 0.96, "isotope": "14N", "quadrupole_coupling_size_MHz": 4.15, "highest_NQR_line_MHz": 4.1}, "H1": {"Vzz_1e21_V_per_m2": 2.72, "asymmetry": 0.08, "isotope": "2H", "quadrupole_coupling_size_MHz": 0.188, "highest_NQR_line_MHz": 0.145}, "H2": {"Vzz_1e21_V_per_m2": 2.83, "asymmetry": 0.05, "isotope": "2H", "quadrupole_coupling_size_MHz": 0.195, "highest_NQR_line_MHz": 0.149}, "H3": {"Vzz_1e21_V_per_m2": 2.9, "asymmetry": 0.06, "isotope": "2H", "quadrupole_coupling_size_MHz": 0.2, "highest_NQR_line_MHz": 0.153}, "H4": {"Vzz_1e21_V_per_m2": 3.97, "asymmetry": 0.13, "isotope": "2H", "quadrupole_coupling_size_MHz": 0.274, "highest_NQR_line_MHz": 0.214}, "H5": {"Vzz_1e21_V_per_m2": 2.7, "asymmetry": 0.08, "isotope": "2H", "quadrupole_coupling_size_MHz": 0.187, "highest_NQR_line_MHz": 0.143}, "H6": {"Vzz_1e21_V_per_m2": 2.59, "asymmetry": 0.08, "isotope": "2H", "quadrupole_coupling_size_MHz": 0.179, "highest_NQR_line_MHz": 0.137}, "H7": {"Vzz_1e21_V_per_m2": 2.73, "asymmetry": 0.05, "isotope": "2H", "quadrupole_coupling_size_MHz": 0.189, "highest_NQR_line_MHz": 0.144}, "H8": {"Vzz_1e21_V_per_m2": 2.77, "asymmetry": 0.06, "isotope": "2H", "quadrupole_coupling_size_MHz": 0.191, "highest_NQR_line_MHz": 0.147}, "H9": {"Vzz_1e21_V_per_m2": 3.4, "asymmetry": 0.14, "isotope": "2H", "quadrupole_coupling_size_MHz": 0.235, "highest_NQR_line_MHz": 0.184}, "H10": {"Vzz_1e21_V_per_m2": 2.89, "asymmetry": 0.06, "isotope": "2H", "quadrupole_coupling_size_MHz": 0.2, "highest_NQR_line_MHz": 0.153}, "H11": {"Vzz_1e21_V_per_m2": 2.76, "asymmetry": 0.06, "isotope": "2H", "quadrupole_coupling_size_MHz": 0.191, "highest_NQR_line_MHz": 0.146}, "Br1": {"Vzz_1e21_V_per_m2": 41.4, "asymmetry": 0.12, "isotope": "79Br", "quadrupole_coupling_size_MHz": 309, "highest_NQR_line_MHz": 155}, "Br2": {"Vzz_1e21_V_per_m2": 44.7, "asymmetry": 0.08, "isotope": "79Br", "quadrupole_coupling_size_MHz": 334, "highest_NQR_line_MHz": 167}}}, "structure": {"cell": {"a": 7.749, "b": 10.323, "c": 11.181, "alpha": 74.91, "beta": 89.69, "gamma": 79.29}, "sites": [["Hg", "2i", 0.2107, 0.472, 0.1538], ["C", "2i", 0.1064, 0.3235, 0.4567], ["C", "2i", 0.1463, 0.0952, 0.8207], ["C", "2i", 0.2068, 0.5789, 0.5324], ["C", "2i", 0.2009, 0.8164, 0.6989], ["C", "2i", 0.2185, 0.0033, 0.9278], ["C", "2i", 0.2348, 0.4506, 0.7261], ["C", "2i", 0.2645, 0.1747, 0.6148], ["C", "2i", 0.3031, 0.8437, 0.5989], ["C", "2i", 0.3139, 0.7217, 0.7941], ["C", "2i", 0.3275, 0.4882, 0.6171], ["C", "2i", 0.3873, 0.2407, 0.4351], ["C", "2i", 0.3946, 0.9568, 0.9014], ["O", "2i", 0.2417, 0.0483, 0.3218], ["N", "2i", 0.0516, 0.5912, 0.5914], ["N", "2i", 0.0684, 0.5126, 0.7105], ["N", "2i", 0.1068, 0.2491, 0.5726], ["N", "2i", 0.2407, 0.3257, 0.3825], ["N", "2i", 0.2775, 0.1008, 0.7376], ["N", "2i", 0.4095, 0.1648, 0.5514], ["N", "2i", 0.4308, 0.0161, 0.7873], ["N", "2i", 0.4676, 0.7672, 0.6366], ["N", "2i", 0.4747, 0.6916, 0.7566], ["H", "2i", 0.0172, 0.1573, 0.7951], ["H", "2i", 0.0644, 0.8605, 0.7032], ["H", "2i", 0.156, 0.973, 1.0141], ["H", "2i", 0.2043, 0.1212, 0.2474], ["H", "2i", 0.2139, 0.6353, 0.4371], ["H", "2i", 0.2758, 0.9095, 0.5059], ["H", "2i", 0.2832, 0.382, 0.8149], ["H", "2i", 0.2834, 0.6757, 0.8882], ["H", "2i", 0.3584, 0.0072, 0.3012], ["H", "2i", 0.465, 0.4535, 0.6058], ["H", "2i", 0.4953, 0.8815, 0.9609], ["Br", "2i", 0.1285, 0.3028, 0.0505], ["Br", "2i", 0.3054, 0.6843, 0.1725]], "relaxed_in": "r²SCAN+rVV10", "starting_structure": "a measured one from the Crystallography Open Database"}, "ground_state": {"method": "r²SCAN+rVV10", "program": "dft", "energy_above_hull_meV_per_atom": 267, "magnetic_order": "none"}, "notes_on_the_results": {"notes": ["Where the asymmetry is near 1, Vzz's sign and axis say little.", "The remaining notes are on the crystal's structure and ground state.", "Its volume ends 6% smaller than in the measured structure from which it began. The calculation leaves out thermal and zero-point expansion."]}, "run_times": {"this_property": ["r²SCAN+rVV10 single point with electric field gradients (72 atoms, 60 k-points): 91 s on 4 vCPUs (Intel Xeon)."]}}